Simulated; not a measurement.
{"formula": "Sr2RhPd3Sn4", "space_group": "P-4m2", "property": "electric field gradients and quadrupole couplings", "method": {"name": "r²SCAN", "program": "our DFT code", "known_error": "In our tests on 74 crystals, 83 quadrupole couplings of various elements lay typically 10% from the measured ones, and within 25% four times in five, though small ones can be far off."}, "notes": ["The gradients are for atoms at rest. Vzz is the tensor's principal value of largest size. A coupling is the size of eQVzz/h, for the isotope's tabulated quadrupole moment Q (Stone, IAEA, INDC(NDS)-0833, 2021). A site's number counts its element's sites in the structure's order.", "Spin–orbit coupling is left out, which can move the gradients at and beside Sn. In our tests it moved some heavy elements' by next to nothing, and Bi's in Bi₂Se₃ by over half."], "caution": "Some of these results are doubtful; see the notes after them.", "structure": {"cell": {"a": 4.556, "c": 11.055}, "sites": [["Sr", "2g", 0, 0.5, 0.2462], ["Rh", "1a", 0, 0, 0], ["Pd", "1b", 0.5, 0.5, 0], ["Pd", "2g", 0, 0.5, 0.6354], ["Sn", "1c", 0.5, 0.5, 0.5], ["Sn", "1d", 0, 0, 0.5], ["Sn", "2g", 0, 0.5, 0.878]], "relaxed_in": "r²SCAN", "starting_structure": "a calculated one from the Alexandria database"}, "values": {"sites": {"Sr": {"Vzz_1e21_V_per_m2": 0.99, "asymmetry": 0.64, "isotope": "87Sr", "quadrupole_coupling_size_MHz": 7.27, "highest_NQR_line_MHz": 1.17}, "Rh": {"Vzz_1e21_V_per_m2": -1.64, "asymmetry": 0.0}, "Pd1": {"Vzz_1e21_V_per_m2": 4.74, "asymmetry": 0.0, "Vzz_axis": "along c", "isotope": "105Pd", "quadrupole_coupling_size_MHz": 75.6, "highest_NQR_line_MHz": 22.7}, "Pd2": {"Vzz_1e21_V_per_m2": -2.59, "asymmetry": 0.02, "Vzz_axis": "along c (towards a neighbouring Sn)", "isotope": "105Pd", "quadrupole_coupling_size_MHz": 41.4, "highest_NQR_line_MHz": 12.4}, "Sn1": {"Vzz_1e21_V_per_m2": -14.6, "asymmetry": 0.0}, "Sn2": {"Vzz_1e21_V_per_m2": -15.2, "asymmetry": 0.0}, "Sn3": {"Vzz_1e21_V_per_m2": 5.04, "asymmetry": 0.14}}}, "ground_state": {"method": "r²SCAN", "program": "our DFT code", "energy_above_hull_meV_per_atom": 8, "magnetic_order": "none"}, "notes_on_the_results": {"notes": ["By Löwdin's projections, Pd1's d orbitals hold 9.35 electrons, and dxy + dx²−y² − (dxz + dyz)/2 − dz² is −0.05, with z along the axis of Vzz; Pd2's d orbitals hold 9.37 electrons, and dxy + dx²−y² − (dxz + dyz)/2 − dz² is −0.04, with z along the axis of Vzz. These counts move charge from anions to cations, so they compare only between sites with like neighbours, and to about 0.03 electron. A positive imbalance makes Vzz more positive, but uneven p orbitals, which aren't counted, often outweigh it.", "The gradient at Pd1 and Pd2 is what is left of large parts that cancel. In our repeats of gradients over 0.3 × 10²¹ V/m² that passed our other checks, our DFT code's and VASP's sizes differed by over a quarter at 3 of 36 sites of Pd and 12 of 55 of Pt.", "At Sr, Rh, Sn1, Sn2 and Sn3, a coarser mesh of k-points may change the gradient by up to a quarter, or by 0.04 × 10²¹ V/m² where it is small."]}, "run_times": {"this_property": ["Our DFT code, r²SCAN single point with electric field gradients (10 atoms, 1,620 k-points): 22 s on 16 vCPUs (AMD EPYC).", "Our DFT code, r²SCAN single point with electric field gradients (10 atoms, 784 k-points): 65 s on 4 vCPUs (AMD EPYC).", "Our DFT code, r²SCAN single point (10 atoms, 384 k-points): 51 s on 4 vCPUs (AMD EPYC).", "Together these used 14 vCPU-minutes."]}}